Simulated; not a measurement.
{"formula": "FePtAl2", "space_group": "P4/mmm", "property": "orbital make-up of the electronic states", "method": {"name": "r²SCAN, with Löwdin's projections of the states", "program": "our DFT code", "known_error": "In our tests on 61 crystals, our DFT code and VASP agreed within 0.05 eV on a centre and 1 point on a share nine times in ten, but another choice of orbitals often changes a share by 10 to 60% of itself, and typically moves a centre by 0.1 eV, or by 0.3 for an early metal's d and 0.7 for a metal's p."}, "notes": ["Our DFT code projects the states on free atoms' orbitals, made orthogonal by Löwdin's method, and our own script averages over energy, so counts and shares are approximate.", "A shell's centre is the mean energy of the middle 80% of its filled states, over all its element's atoms, and its marks are the means around their 10% and 90% points. Its count includes its share of the bonds, so a formally empty shell has one too.", "Energies are from the Fermi level, and states are counted down to −12 eV, or −17 for Al 3p. A shell may have gaps between its marks, so its centre is a mean and needn't be a level. Weight in a distant band can pull a mark far out, and the centre too.", "Densities of states are of both spins, and are converged to about 5%, except beside narrow peaks and in dips. Those at the Fermi level are averaged over about 0.1 eV, so beside a steep edge they take in its tail.", "The rest of the states lies in shells that aren't named, such as most elements' outer s, or in no orbital, as between the atoms. Most metals' empty p shells aren't projected on, so their neighbours' counts and shares take in part of that weight.", "These states are calculated without spin–orbit coupling, which would split Pt 5d.", "The remaining notes are on the crystal's structure and ground state.", "r²SCAN puts the magnetic metals Cr, Fe and Co too low in energy beside many of their compounds, so one that has been made can seem unstable, most of all where that element is among its competing phases.", "r²SCAN can give a metal moments that are too large, or that the real one lacks, and can choose the wrong order."], "structure": {"cell": {"a": 3.994, "c": 3.394}, "sites": [["Fe", "1a", 0, 0, 0], ["Pt", "1c", 0.5, 0.5, 0], ["Al", "2e", 0, 0.5, 0.5]], "relaxed_in": "r²SCAN", "starting_structure": "a calculated one from the Alexandria database"}, "values": {"filled_shells": {"Fe 3d": {"electrons_per_atom": 6.9, "centre_eV": -2.36, "lower_mark_eV": -4.6, "upper_mark_eV": -0.6}, "Pt 5d": {"electrons_per_atom": 9.1, "centre_eV": -4.59, "lower_mark_eV": -6.5, "upper_mark_eV": -2.2}, "Al 3p": {"electrons_per_atom": 2.3, "centre_eV": -4.67, "lower_mark_eV": -8.7, "upper_mark_eV": -1.2}}, "states_at_the_fermi_level_per_eV_per_atom": 0.27, "mean_states_per_eV_per_atom_in_ranges_from_the_fermi_level": {"−1.5 to 0 eV": 0.53, "−0.3 to 0 eV": 0.29, "0 to 0.3 eV": 0.26, "0 to 1.5 eV": 0.41}, "shares_at_the_fermi_level_percent": {"Fe 3d": 36, "Al 3p": 33, "Pt 5d": 17, "the rest": 14}, "states_at_the_fermi_level_per_eV_per_atom_of_its_element": {"Fe 3d": 0.4, "Pt 5d": 0.19, "Al 3p": 0.18}}, "ground_state": {"method": "r²SCAN", "program": "our DFT code", "energy_above_hull_meV_per_atom": 99, "magnetic_order": "ferromagnetic"}, "notes_on_the_results": {"notes": ["Within 1.5 eV of the Fermi level the density of states, per eV and atom and averaged over about 0.1 eV, is highest (0.93) at +0.75 eV. It stays above half of that from +0.63 to +0.97 eV. Within 1.5 eV of the Fermi level it is lowest (0.24) at +0.40 eV.", "The remaining notes are on the crystal's structure and ground state.", "Another structure of this formula, one built by analogy with a form of RuPtAl₂, in space group Fm-3m, lies 24 meV per atom below the crystal."]}, "run_times": {"this_property": ["Our DFT code, r²SCAN single point with density of states (4 atoms, 891 k-points, 5,491-point k-mesh for the density of states, spin-polarised): 32 s on 4 vCPUs (AMD EPYC)."]}}